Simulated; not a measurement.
{"formula": "Lu2Zn17", "space_group": "R-3m", "property": "Seebeck coefficient against doping and temperature", "of": {"carriers": "holes"}, "method": {"name": "Boltzmann equation at a constant relaxation time, on HSE06's bands with spin–orbit coupling, as our own script fitted them to its levels and r²SCAN's", "program": "The DFT code and BoltzTraP2 26.3.1", "known_error": "In our tests on five undoped semimetals at 300 K, it had the wrong sign in two, and missed the measured coefficients by 8 to 79 μV/K, while it gave another, Fe₂VAl, a false gap of about 1 eV. In later tests with the DFT code on ScAs and WSi₂, whose bands overlap by over 1 eV, it had the right signs, and missed their small coefficients by up to 7 μV/K. Our only test on a doped crystal whose bands overlap by over 0.1 eV in r²SCAN was Cu₃SbSe₄, which is really a semiconductor, and there it missed measured coefficients by up to 370 μV/K."}, "notes": ["Each mass is that of one parabolic band with as many holes and the same conductivity or Seebeck coefficient. Those are of the holes alone, and count the undoped crystal's own among them.", "The values without an axis are for grains of all orientations side by side.", "While one sign of carrier conducts, the coefficient depends on how the relaxation time changes with energy, and not on its length. The second set of values has scattering in proportion to the density of states, which in doped crystals missed measurements by more, nearly always falling short, and sometimes had the wrong sign. Among undoped semimetals it had the measured sign in CoSi, NbP, NbAs, TaAs and ScAs, but on r²SCAN's bands not in Fe₂VAl.", "Doping only moves the Fermi level in the static crystal's bands, which is crude at 10²¹ per cm³. Phonon drag and polarons are left out, and whether the crystal can be so doped or so heated isn't calculated."], "caution": "Some of these results are doubtful; see the notes after them.", "values": {"seebeck_coefficient_microvolt_per_K": null}, "structure": {"cell": {"a": 8.789, "c": 12.913}, "sites": [["Lu", "6c", 0, 0, 0.3346], ["Zn", "6c", 0, 0, 0.0998], ["Zn", "9d", 0.5, 0, 0.5], ["Zn", "18f", 0.2987, 0, 0], ["Zn", "18h", 0.1619, 0.8381, 0.4858]], "relaxed_in": "r²SCAN", "starting_structure": "a measured one from the Crystallography Open Database"}, "ground_state": {"method": "r²SCAN", "program": "dft", "energy_above_hull_meV_per_atom": 0, "magnetic_order": "none"}, "notes_on_the_results": {"notes": ["The interpolation misses further points by about 23 meV, which is more than our check allows. So the figures are only a guide, and aren't counted as this crystal's values.", "The bands are r²SCAN's, corrected by a fit to HSE06's own levels at 60 k-points. Near the edges the fit misses a point that is left out of it by about 17 meV, on average.", "The bands have an overlap of 1.11 eV, against an overlap of 0.98 eV in r²SCAN with spin–orbit coupling. A narrow gap or an overlap can change much with the method, and these results with it.", "Within 0.3 eV of their top, the valence bands have maxima at a point near k = (0.28, 0.4, 0.28) (12 valleys), at a point near k = (0, 0, 0.65) (2 valleys, 0.02 eV lower), at a point near k = (0, 0.27, 0.68) (6 valleys, 0.12 eV lower) and at a point near k = (0.02, 0.43, 0.43) (6 valleys, 0.19 eV lower). Here k is in the reciprocal axes of the conventional cell. Valleys with a barrier of under 15 meV between them count as one.", "BoltzTraP2 interpolated the bands from 685 k-points that symmetry leaves distinct, and misses further points in and around the overlap by about 23 meV.", "If the real crystal has a gap, even HSE06 may leave it too narrow or closed, since the structure was relaxed without one, which can move the bonds that set it.", "The undoped crystal's own electrons and holes change the coefficient by 10 μV/K or more up to 10²¹ per cm³ at 300 K, up to 10²¹ at 600 K and up to 10²¹ at 900 K, and the second set's often at heavier doping and lower temperature too. Those values, of which some even have their sign reversed, hang on the overlap, and on giving electrons and holes the same relaxation time.", "The undoped values hang on the overlap, and the coefficient above all on the assumption that electrons and holes have the same relaxation time.", "No doping that was calculated gives the coefficient the carriers' own sign, so they have no power factor."]}, "run_times": {"this_property": ["r²SCAN+SOC single point with band energies, 17 runs (19 atoms, 200 k-points): from 38 s (bands at 6 k-points) to 2.4 min (bands at 54 k-points) on 16 vCPUs (Intel Xeon), summing to 22 min.", "Gaussian-process model of a hybrid's correction to the bands, 5 runs: 2 s each on 4 vCPUs (AMD EPYC), summing to 10 s.", "HSE06+SOC single point with band energies, 9 runs (19 atoms, 3×3×3 k-mesh, bands at 6 k-points, light settings): 2.4 to 4.2 min each on 32 vCPUs (Intel Xeon), summing to 32 min.", "BoltzTraP2, band interpolation and Boltzmann transport (19 atoms, 15 bands, 685 irreducible k-points): 18 s on 4 vCPUs (AMD EPYC).", "BoltzTraP2, band interpolation and search for valleys (19 atoms, 15 bands, 685 irreducible k-points): 12 s on 4 vCPUs (AMD EPYC).", "Together these used 23 vCPU-hours."]}}